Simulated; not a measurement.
{"formula": "ZnCO3", "space_group": "R-3c", "property": "Seebeck coefficient against doping and temperature", "of": {"carriers": "holes"}, "method": {"name": "Boltzmann equation at a constant relaxation time, on HSE06's bands with spin–orbit coupling, as our own script fitted them to its levels and r²SCAN's", "program": "The DFT code and BoltzTraP2 26.3.1"}, "notes": ["BoltzTraP2 interpolated the bands from 237 k-points that symmetry leaves distinct, and misses further points near the edges by about 1 meV.", "Each mass is that of one parabolic band with as many holes and the same conductivity or Seebeck coefficient.", "The values without an axis are for grains of all orientations side by side.", "While one sign of carrier conducts, the coefficient depends on how the relaxation time changes with energy, and not on its length. The second set of values has scattering in proportion to the density of states, which in doped crystals missed measurements by more, nearly always falling short, and sometimes had the wrong sign.", "Doping only moves the Fermi level in the static crystal's bands, which is crude at 10²¹ per cm³. Phonon drag and polarons are left out, and whether the crystal can be so doped or so heated isn't calculated.", "The remaining notes are on the crystal's structure and ground state.", "The gap in r²SCAN is typically 20 to 30% too narrow, by our tests."], "caution": "Some of these results are doubtful; see the notes after them.", "structure": {"cell": {"a": 4.65, "c": 14.959}, "sites": [["Zn", "6b", 0, 0, 0], ["C", "6a", 0, 0, 0.25], ["O", "18e", 0.2763, 0, 0.25]], "relaxed_in": "r²SCAN", "starting_structure": "a measured one from the Crystallography Open Database"}, "values": {"net_doping_per_cm3": [1e+18, 1e+19, 1e+20, 1e+21], "seebeck_coefficient_microvolt_per_K": {"300 K": [724, 526, 330, 152], "600 K": [806, 607, 410, 215], "900 K": [843, 645, 447, 250]}, "seebeck_coefficient_with_scattering_by_density_of_states_microvolt_per_K": {"300 K": [663, 465, 271, 106], "600 K": [767, 569, 372, 188], "900 K": [823, 625, 427, 236]}, "seebeck_coefficient_by_axis_microvolt_per_K": {"a": {"300 K": [725, 527, 331, 153], "600 K": [807, 609, 411, 216], "900 K": [845, 647, 448, 251]}, "c": {"300 K": [717, 519, 323, 144], "600 K": [798, 600, 402, 208], "900 K": [834, 636, 437, 240]}}, "conductivity_over_relaxation_time_1e18_per_ohm_m_s": {"300 K": [0.016, 0.16, 1.6, 15], "600 K": [0.014, 0.14, 1.4, 14], "900 K": [0.013, 0.13, 1.3, 13]}, "conductivity_over_relaxation_time_by_axis_1e18_per_ohm_m_s": {"a": {"300 K": [0.02, 0.2, 2.0, 19], "600 K": [0.018, 0.18, 1.8, 18], "900 K": [0.017, 0.17, 1.7, 16]}, "c": {"300 K": [0.0077, 0.077, 0.77, 7.1], "600 K": [0.0066, 0.066, 0.66, 6.3], "900 K": [0.0058, 0.058, 0.58, 5.6]}}, "fermi_level_below_the_valence_band_top_eV": {"300 K": [-0.15, -0.09, -0.03, 0.05], "600 K": [-0.36, -0.24, -0.12, 0.01], "900 K": [-0.59, -0.41, -0.23, -0.04]}, "conductivity_mass_in_electron_masses": {"300 K": [1.8, 1.8, 1.8, 1.9], "600 K": [2.0, 2.0, 2.0, 2.0], "900 K": [2.2, 2.2, 2.2, 2.2]}, "seebeck_mass_in_electron_masses": {"300 K": [6.0, 6.0, 6.0, 6.2], "600 K": [5.6, 5.6, 5.6, 5.5], "900 K": [5.0, 5.0, 5.0, 4.9]}, "highest_power_factor_over_relaxation_time_1e10_W_per_m_K2_s": {"300 K": 35, "600 K": 64, "900 K": 80}, "doping_at_that_power_factor_per_cm3": {"300 K": 1e+21, "600 K": 1e+21, "900 K": 1e+21}, "seebeck_coefficient_at_that_power_factor_microvolt_per_K": {"300 K": 152, "600 K": 215, "900 K": 250}, "gap_of_these_bands_eV": 5.83}, "ground_state": {"method": "r²SCAN", "program": "dft", "energy_above_hull_meV_per_atom": 0, "magnetic_order": "none"}, "notes_on_the_results": {"notes": ["The bands are r²SCAN's, corrected by a fit to HSE06's own levels at 56 k-points. Near the edges the fit misses a point that is left out of it by about 1 meV, on average.", "The bands have a gap of 5.83 eV, against a gap of 4.41 eV in r²SCAN with spin–orbit coupling.", "Within 0.3 eV of their top, the valence bands have maxima at the zone-boundary point k = (0, 0.5, 1) (3 valleys). Here k is in the reciprocal axes of the conventional cell. Valleys with a barrier of under 15 meV between them count as one.", "The highest power factor is sought among the dopings of 10¹⁷ to 10²¹ per cm³ that give the coefficient the carriers' own sign, and leave the Fermi level within 0.5 eV of the gap. At 300, 600 and 900 K it is still rising at one of those limits.", "The remaining notes are on the crystal's structure and ground state.", "Learned potentials relaxed some other structures of this formula and put them higher, and DFT didn't calculate them, so one may still be lower."], "on_the_method": {"known_error": "In our only tests with gaps over 1 eV in r²SCAN, on three oxides and TiCoSb, whose gaps reach 2.2 eV, it fell short of all 14 measured coefficients, typically by a third."}}, "run_times": {"this_property": ["r²SCAN+SOC single point with band energies, 2 runs (10 atoms, 100 k-points): 9 s (bands at 55 k-points) and 15 s (bands at 198 k-points) on 16 vCPUs (AMD EPYC).", "r²SCAN+SOC single point with band energies, 3 runs (10 atoms, 100 k-points): from 9 s (bands at 8 k-points) to 12 s (bands at 16 k-points) on 4 vCPUs (AMD EPYC), summing to 32 s.", "Gaussian-process model of a hybrid's correction to the bands, 3 runs: 1 s each on 4 vCPUs (AMD EPYC), summing to 3 s.", "HSE06+SOC single point with band energies, 2 runs (10 atoms, 4×4×4 k-mesh, light settings): 45 s (bands at 19 k-points) and 51 s (bands at 24 k-points) on 16 vCPUs (AMD EPYC).", "BoltzTraP2, band interpolation and Boltzmann transport (10 atoms, 7 bands, 237 irreducible k-points): 6 s on 4 vCPUs (AMD EPYC).", "BoltzTraP2, band interpolation and search for valleys (10 atoms, 7 bands, 237 irreducible k-points): 4 s on 4 vCPUs (AMD EPYC).", "Together these used 35 vCPU-minutes."]}}